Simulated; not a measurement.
{"formula": "Cd2AlTaO6", "space_group": "P2_1/c", "property": "orbital make-up of the electronic states", "method": {"name": "r²SCAN, with Löwdin's projections of the states", "program": "our DFT code", "known_error": "In our tests on 61 crystals, our DFT code and VASP agreed within 0.05 eV on a centre and 1 point on a share nine times in ten, but another choice of orbitals often changes a share by 10 to 60% of itself, and typically moves a centre by 0.1 eV, or by 0.3 for an early metal's d and 0.7 for a metal's p."}, "notes": ["Our DFT code projects the states on free atoms' orbitals, made orthogonal by Löwdin's method, and our own script averages over energy, so counts and shares are approximate.", "A shell's centre is the mean energy of the middle 80% of its filled states, over all its element's atoms, and its marks are the means around their 10% and 90% points. Its count includes its share of the bonds, so a formally empty shell has one too.", "What a shell has below the lowest energy that is counted, as in the 2s bands of N, O and F, is left out, so its count can be short.", "In our tests against measurement (in arXiv:1505.05245 and arXiv:2007.11150), r²SCAN put the d states of Zn and Cd 1.6 to 3.2 eV too high.", "Energies are from the valence-band top, and states are counted down to −12 eV, or −17 for Cd 4d. A shell may have gaps between its marks, so its centre is a mean and needn't be a level. Weight in a distant band can pull a mark far out, and the centre too.", "The shares of the highest filled and the lowest empty state are means over any states that are degenerate with them. Those within 0.3 eV can differ, since a flatter band nearby can outweigh that state.", "These states are calculated without spin–orbit coupling, which would split Ta 5d.", "The remaining notes are on the crystal's structure and ground state.", "In a wide-gap oxide of Ti, V, Nb, Ta, Mo or W, the gap in r²SCAN is typically 0 to 15% below the measured edge of absorption, by our tests."], "caution": "Some of these results are doubtful; see the notes after them.", "structure": {"cell": {"a": 5.298, "b": 5.407, "c": 9.255, "beta": 124.83}, "sites": [["Cd", "4e", 0.2416, 0.0361, 0.7503], ["Al", "2a", 0, 0, 0], ["Ta", "2d", 0.5, 0, 0.5], ["O", "4e", 0.1537, 0.2113, 0.4543], ["O", "4e", 0.2435, 0.7021, 0.4532], ["O", "4e", 0.3338, 0.026, 0.2451]], "relaxed_in": "r²SCAN", "starting_structure": "a calculated one from the Alexandria database"}, "values": {"filled_shells": {"Cd 4d": {"electrons_per_atom": 9.9, "centre_eV": -6.55, "lower_mark_eV": -7.0, "upper_mark_eV": -4.8}, "Al 3p": {"electrons_per_atom": 0.7, "centre_eV": -4.13, "lower_mark_eV": -6.2, "upper_mark_eV": -2.0}, "Ta 5d": {"electrons_per_atom": 2.4, "centre_eV": -3.97, "lower_mark_eV": -6.2, "upper_mark_eV": -1.7}, "O 2p": {"electrons_per_atom": 5.1, "centre_eV": -2.4, "lower_mark_eV": -5.4, "upper_mark_eV": -0.5}}, "shares_within_0.3_eV_of_the_valence_band_top_percent": {"O 2p": 94, "Cd 4d": 4, "the rest": 1}, "shares_within_0.3_eV_of_the_conduction_band_bottom_percent": {"O 2p": 13, "Ta 5d": 1, "the rest": 86}, "shares_of_the_highest_filled_state_percent": {"O 2p": 94, "Cd 4d": 4, "the rest": 1}, "shares_of_the_lowest_empty_state_percent": {"O 2p": 10, "Ta 5d": 1, "the rest": 89}}, "ground_state": {"method": "r²SCAN", "program": "our DFT code", "energy_above_hull_meV_per_atom": 8, "magnetic_order": "none"}, "notes_on_the_results": {"notes": ["The rest of the states lies in shells that aren't named, such as most elements' outer s, or in no orbital, as between the atoms. At the conduction-band bottom it is so large that the named shells are a poor description. Most metals' empty p shells aren't projected on, so their neighbours' counts and shares take in part of that weight."]}, "run_times": {"this_property": ["Our DFT code, r²SCAN single point with density of states (20 atoms, 100 k-points, 880-point k-mesh for the density of states): 72 s on 16 vCPUs (Intel Xeon)."]}}